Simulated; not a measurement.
{"formula": "Ra2CuCl6", "space_group": "P2_1/c", "property": "orbital make-up of the electronic states", "method": {"name": "r²SCAN+U+rVV10 (U = 3 eV on Cu), with Löwdin's projections of the states", "program": "our DFT code", "known_error": "In our tests on eleven compounds of Cr to Ni, VASP's U, which acts on other orbitals than our DFT code's, gave the d states 1 to 9 points more of the valence edge, in one made the lowest empty state another band's, and moved the d states' centre up by up to 0.4 eV and the anion's p down by up to 0.6 in the five where those were compared, while another choice of orbitals often changes a share by 10 to 60% of itself."}, "notes": ["Our DFT code projects the states on free atoms' orbitals, made orthogonal by Löwdin's method, and our own script averages over energy, so counts and shares are approximate.", "A shell's centre is the mean energy of the middle 80% of its filled states, over all its element's atoms, and its marks are the means around their 10% and 90% points. Its count includes its share of the bonds, so a formally empty shell has one too.", "Energies are from the valence-band top, and states are counted down to −12 eV, or −17 for Cl 3p. A shell may have gaps between its marks, so its centre is a mean and needn't be a level. Weight in a distant band can pull a mark far out, and the centre too.", "The U lowers the filled states of the shell that it acts on and raises the empty ones, so these figures depend on its size.", "The shares of the highest filled and the lowest empty state are means over any states that are degenerate with them. Those within 0.3 eV can differ, since a flatter band nearby can outweigh that state.", "The rest of the states lies in shells that aren't named, such as most elements' outer s, or in no orbital, as between the atoms. Most metals' empty p shells aren't projected on, so their neighbours' counts and shares take in part of that weight.", "The empty d shell of Ra is projected on for the shares, and not for the counts.", "The d shell of Ra is wide enough to take in part of the neighbours' states, so its weight in the filled states can be too high.", "The values leave out spin–orbit coupling.", "The remaining notes are on the crystal's structure and ground state.", "Nearly all the compounds of Ra from which the hull is built are copies of like elements' compounds, so a missing competing phase is likelier than usual.", "In our tests on five chlorides and bromides, the gap in r²SCAN with a U was up to 1.5 eV too narrow.", "r²SCAN+U+rVV10 can choose the wrong magnetic order, or give one to a crystal that really has none."], "caution": "The crystal's structure or ground state is in some doubt; see the notes after the results.", "values": {"filled_shells": {"Cu 3d": {"electrons_per_atom": 9.3, "centre_eV": -3.26, "lower_mark_eV": -4.6, "upper_mark_eV": -1.4}, "Cl 3p": {"electrons_per_atom": 5.7, "centre_eV": -1.51, "lower_mark_eV": -3.2, "upper_mark_eV": -0.4}}, "shares_within_0.3_eV_of_the_valence_band_top_percent": {"Cl 3p": 85, "Cu 3d": 13, "Ra 6d": 1, "the rest": 1}, "shares_within_0.3_eV_of_the_conduction_band_bottom_percent": {"Cu 3d": 54, "Cl 3p": 42, "Ra 6d": 1, "the rest": 3}, "shares_of_the_highest_filled_state_percent": {"Cl 3p": 89, "Cu 3d": 9, "the rest": 1}, "shares_of_the_lowest_empty_state_percent": {"Cu 3d": 54, "Cl 3p": 42, "Ra 6d": 1, "the rest": 3}, "other_spins_edge_below_the_valence_band_top_eV": 0.05, "other_spins_edge_above_the_conduction_band_bottom_eV": 3.79, "top_and_bottom_have_opposite_spins": true}, "structure": {"cell": {"a": 6.495, "b": 8.265, "c": 11.519, "beta": 122.95}, "sites": [["Ra", "4e", 0.2878, 0.107, 0.7361], ["Cu", "2a", 0, 0, 0], ["Cl", "4e", 0.1646, 0.0093, 0.2341], ["Cl", "4e", 0.2262, 0.692, 0.0448], ["Cl", "4e", 0.3352, 0.1478, 0.033]], "relaxed_in": "r²SCAN+U+rVV10 (U = 3 eV on Cu)", "starting_structure": "a guess, made by putting other elements into another crystal's structure, with its cell estimated from like compounds, by learned potentials and a fit to DFT's volumes"}, "ground_state": {"method": "r²SCAN+U+rVV10", "program": "our DFT code", "energy_above_hull_meV_per_atom": 12, "magnetic_order": "ferromagnetic", "kind_of_order_is_decided_in_this_method": false}, "notes_on_the_results": {"notes": ["The remaining notes are on the crystal's structure and ground state.", "Started from a learned potential's guess instead, DFT relaxes the crystal into another form, with space group I4/mmm and 25.40 Å³ per atom, which is 11 meV per atom lower, and which the energy above the hull doesn't count.", "The magnetic order is undecided, since the lowest states are too close to rank with confidence.", "The electrons with a U may settle in several states, and this is the lowest that a search found in this cell."]}, "run_times": {"this_property": ["Our DFT code, r²SCAN+U+rVV10 single point with density of states, 2 runs (18 atoms, 36 k-points, 378-point k-mesh for the density of states, spin-polarised): 3.3 to 3.5 min each on 16 vCPUs (Intel Xeon).", "Of these, the runs added for the analysis of the shells (methods run: r²SCAN+U+rVV10) used 57 vCPU-minutes.", "Of these, the runs added for the analysis of the band edges (methods run: r²SCAN+U+rVV10) used 52 vCPU-minutes.", "A calculation may also rest on runs that weren't added for it."]}}